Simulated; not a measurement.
{"formula": "Ba2Pt4In3Sb", "space_group": "P-4m2", "property": "Mössbauer parameters", "of": {"nucleus": "121Sb"}, "method": {"name": "r²SCAN", "program": "dft", "known_error": "In our tests its isomer shifts missed 16 measured ones by 0.5 mm/s on average, and its quadrupole couplings missed 83 measured ones of various elements, three of them Sb's, by 10% in the median."}, "notes": ["The parameters are for atoms at rest. Velocities are for the γ ray of 37.13 keV. The coupling is eQVzz, for the ground level's tabulated quadrupole moment Q of −543 mb (Stone, IAEA, INDC(NDS)-0833, 2021).", "The isomer shift is against InSb, from the density at the nucleus by a straight line that is fitted to the measured shifts of 16 sites. In our tests that line put InSb itself at +0.47 mm/s, and not at zero. How well it ranks similar crystals hasn't been tested.", "Spin–orbit coupling is left out, which can move the gradients at and beside Pt, In and Sb. In our tests it moved some heavy elements' by next to nothing, and Bi's in Bi₂Se₃ by over half."], "structure": {"cell": {"a": 4.835, "c": 10.458}, "sites": [["Ba", "2g", 0, 0.5, 0.2394], ["Pt", "1a", 0, 0, 0], ["Pt", "1b", 0.5, 0.5, 0], ["Pt", "2g", 0, 0.5, 0.6192], ["In", "1c", 0.5, 0.5, 0.5], ["In", "2g", 0, 0.5, 0.8797], ["Sb", "1d", 0, 0, 0.5]], "relaxed_in": "r²SCAN", "starting_structure": "a calculated one from the Alexandria database"}, "values": {"sites": {"Sb": {"isomer_shift_mm_per_s": 0.84, "quadrupole_coupling_mm_per_s": 4.68, "Vzz_1e21_V_per_m2": -10.7, "asymmetry": 0, "Vzz_axis": "along c"}}}, "ground_state": {"method": "r²SCAN", "program": "dft", "energy_above_hull_meV_per_atom": 23, "magnetic_order": "none"}, "notes_on_the_results": {"notes": ["By Löwdin's projections, Sb's valence shell holds 1.55 s and 3.32 p electrons, of which the p orbital along the axis of Vzz holds 1.18 electrons, and the two across it 1.07 each on average. These counts move charge from anions to cations, so they compare only between sites with like neighbours, and to about 0.03 electron. In our tests an imbalance of under 0.2 electron followed the gradient poorly. In a few test crystals an s electron was worth about −19 mm/s of shift, and a p electron +1."]}, "run_times": {"this_property": ["r²SCAN single point with electric field gradients, 2 runs (10 atoms): 21 s (768 k-points) and 27 s (1,620 k-points) on 16 vCPUs (AMD EPYC).", "r²SCAN single point (10 atoms, 384 k-points): 41 s on 4 vCPUs (AMD EPYC).", "Together these used 16 vCPU-minutes."]}}